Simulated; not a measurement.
{"formula": "Rb2Ce2Se5", "space_group": "Cmce", "property": "Bader charges", "method": {"name": "r²SCAN+rVV10, with Bader's analysis of the density", "program": "our DFT code", "known_error": "In our tests on over 100 crystals, our DFT code's and VASP's mean charges of an element differed by 0.01 e in the median, and by about 0.3 e at most, in perchlorates, where our DFT code's match a calculation with all the electrons."}, "notes": ["Sites are numbered by element in the order of the structure's list, and are given only where an element's atoms differ by 0.05 e or more.", "A Bader charge is not an oxidation state: in a salt it's usually smaller, and in an alloy it also counts how the atoms share the space.", "Our own script averages the atoms' charges, and gives any maximum of the density on a bond between two like atoms of a non-metal or metalloid to those atoms.", "The remaining notes are on the crystal's structure and ground state.", "r²SCAN leaves the 4f electron of trivalent Ce at the Fermi level, which can make an insulator a metal. A partly filled 4f shell has several states in r²SCAN, and a calculation can end in one that is up to 0.1 eV per atom above the lowest."], "caution": "The crystal's structure or ground state is in some doubt; see the notes after the results.", "structure": {"cell": {"a": 16.492, "b": 8.027, "c": 8.033}, "sites": [["Rb", "8d", 0.2062, 0, 0], ["Ce", "8f", 0, 0.1636, 0.3364], ["Se", "4a", 0, 0, 0], ["Se", "16g", 0.1107, 0.1444, 0.6443]], "relaxed_in": "r²SCAN+rVV10", "starting_structure": "a calculated one from the Alexandria database"}, "values": {"mean_charges_e": {"Rb": 0.8, "Ce": 1.83, "Se": -1.05}, "charges_of_unlike_sites_e": {"Se1": -1.0, "Se2": -1.06}, "mean_basin_volumes_Å3": {"Rb": 28.4, "Ce": 19.2, "Se": 34.0}}, "ground_state": {"method": "r²SCAN+rVV10", "program": "our DFT code", "energy_above_hull_meV_per_atom": 50, "magnetic_order": "none"}, "notes_on_the_results": {"notes": ["The remaining notes are on the crystal's structure and ground state.", "At its size, the gap in r²SCAN+rVV10 is typically 20 to 40% too narrow, by our tests, and can be under half the real one.", "Its Ce comes out tetravalent, with no moment, which is doubtful in a compound without N, O, F or Cl: in our tests Ce was trivalent in all 30 such compounds that had a gap and a measured structure, though most of their formulas ask for that. So the real crystal, if it exists, may have moments on Ce, and then a narrower gap or none, whatever the method's usual error."]}, "run_times": {"this_property": ["Our DFT code, r²SCAN+rVV10 single point with Bader charges (18 atoms, 90 k-points): 20 s on 16 vCPUs (AMD EPYC)."]}}